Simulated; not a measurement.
{"formula": "RbPbBr3", "space_group": "Pnma", "property": "relaxed structure and formation energy", "method": {"name": "r²SCAN+rVV10", "program": "dft"}, "notes": ["The values with spin–orbit coupling rest on a further run, with no atom moved. All the others leave it out. In our tests on four compounds of Pb, formation energies lay 0.12 eV per atom below measured enthalpies on average without the coupling, and 0.03 below with it.", "The hull is built from a list of measured and predicted phases of these elements, in the same method. Most of those were relaxed by a learned potential and then loosely by DFT, which in a few left the potential's cell as it was.", "Without spin–orbit coupling, which lowers free atoms of Tl, Pb, Bi and Po, the cohesive energy is too high.", "A label such as Br1 counts that element's sites, in the structure's order.", "The formation energy is relative to bcc Rb, fcc Pb and solid Br₂.", "Without spin–orbit coupling, the gap in r²SCAN+rVV10 of a halide of Tl or Pb is typically about 10% too narrow.", "With spin–orbit coupling a gap in r²SCAN+rVV10 is usually too narrow, so it needn't be nearer the real one than the gap without."], "structure": {"cell": {"a": 9.334, "b": 4.562, "c": 16.263}, "sites": [["Rb", "4c", 0.0933, 0.25, 0.1744], ["Pb", "4c", 0.3312, 0.25, 0.9389], ["Br", "4c", 0.1853, 0.25, 0.7845], ["Br", "4c", 0.343, 0.25, 0.5097], ["Br", "4c", 0.4725, 0.25, 0.1178]], "relaxed_in": "r²SCAN+rVV10", "before_relaxation": {"source": "a calculated one from the Open Quantum Materials Database", "space_group": "Pnma", "cell": {"a": 9.72, "b": 4.596, "c": 16.561}, "sites": [["Rb", "4c", 0.0832, 0.25, 0.1758], ["Pb", "4c", 0.3307, 0.25, 0.9402], ["Br", "4c", 0.1943, 0.25, 0.7848], ["Br", "4c", 0.3417, 0.25, 0.5088], ["Br", "4c", 0.4762, 0.25, 0.114]]}}, "values": {"formation_energy_eV_per_atom": -1.456, "energy_above_hull_meV_per_atom": 2, "cohesive_energy_eV_per_atom": 3.13, "band_gap_eV": 3.14, "gap_is_direct": false, "least_direct_gap_eV": 3.27, "density_g_per_cm3": 5.11, "volume_Å3_per_atom": 34.62, "magnetic_order": "none", "formation_energy_with_spin_orbit_eV_per_atom": -1.4, "band_gap_with_spin_orbit_eV": 2.65, "least_direct_gap_with_spin_orbit_eV": 2.76, "dimensions_of_bonding": 3, "is_polar": false, "nearest_neighbours_Å": {"Pb–Br": 2.86, "Rb–Br": 3.52}, "neighbours": {"Rb": "9 Br at 3.52 to 3.80 Å", "Pb": "6 Br at 2.86 to 3.19 Å [PbBr₆ octahedron, uneven bonds, angles 83 to 98°]", "Br1": "1 Pb at 2.86 Å and 4 Rb (2 at 3.52 and 2 at 3.56 Å)", "Br2": "2 Pb at 3.03 Å (98° apart) and 3 Rb (2 at 3.57 and 1 at 3.80 Å)", "Br3": "3 Pb (2 at 3.07 and 1 at 3.19 Å) and 2 Rb at 3.56 and 3.66 Å"}, "lowest_mixture_of_other_formulas": [{"formula": "RbPb2Br5", "space_group": "I4/mcm", "share_of_atoms": 0.686, "formation_energy_eV_per_atom": -1.324, "structure_is_from": "the Materials Project"}, {"formula": "Rb4PbBr6", "space_group": "R-3c", "share_of_atoms": 0.314, "formation_energy_eV_per_atom": -1.75, "structure_is_from": "the Materials Project"}], "energy_above_that_mixture_meV_per_atom": 2}, "notes_on_the_results": {"notes": ["DFT reaches this structure both by itself and after a learned potential has taken the relaxation's first steps. No distortion of lower symmetry was looked for, except any that an order of spins or orbitals brings, so the crystal may be unstable against one.", "Through its 6 Br, Pb shares edges with 4 Pb. That count leaves out Rb.", "Another structure of this formula, one from the Materials Project in space group Cmcm, lies 6 meV per atom above the crystal.", "No moments survive from a start with parallel spins.", "The band gap is indirect, from a point near k = (0, 0.36, 0) to a point near k = (0.45, 0, 0). The least direct gap lies at a point near k = (0.39, 0, 0). Here k is in the reciprocal axes of the conventional cell."], "on_the_method": {"known_error": "On compounds with a large volume per atom in our tests, it missed measured formation enthalpies by 0.06 eV per atom and volumes by 1.7% on average. Its competing phases and elements may have used any of our builds. Put on one zero, their energies agreed within 0.13 meV per atom in nine of ten, but about one magnetic run in fifty ended in another state."}}, "run_times": {"relaxation_and_ground_state": ["The learned potential PET-MAD, first guess at the structure, which DFT may not use (20 atoms): 11 s on 4 vCPUs (Intel Xeon).", "r²SCAN+rVV10 single point, 3 runs (20 atoms): from 7 s (12 k-points) to 56 s (16 k-points, spin-polarised) on 4 vCPUs, summing to 1.7 min.", "r²SCAN+rVV10 single point (20 atoms, 60 k-points): 7 s on 16 vCPUs (AMD EPYC).", "r²SCAN+rVV10 relaxation, 2 runs (20 atoms): 11 s (8 k-points, 6 steps) and 12 s (16 k-points, 8 steps) on 16 vCPUs (AMD EPYC).", "r²SCAN+rVV10 single point with band energies, 3 runs (20 atoms, 16 k-points): from 7 s (bands at 7 k-points) to 24 s (bands at 25 k-points) on 16 vCPUs, summing to 42 s.", "r²SCAN+rVV10+SOC single point with band energies, 2 runs (20 atoms, 12 k-points): 12 s (with a search for the band edges over many further k-points) and 14 s (bands at 16 k-points) on 16 vCPUs (AMD EPYC).", "Together these used 34 vCPU-minutes."]}}